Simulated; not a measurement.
{"material": "amorphous SiO₂/largely crystalline HfO₂ with an oxide layer of 75% Ge and 25% Mg", "family": "dipole layers between amorphous silica and largely crystalline hafnia", "design": {"dopant": "Mg", "codopant": "Ge", "share": 75}, "added_cations_1e14_per_cm2": {"Ge": 5.44, "Mg": 1.81}, "method": "Learned potentials made this structure. NEP89 quenched the two films, and PET-MAD relaxed them, and then, with every mass set to 25 u, melted the middle of the stack at 5000 K, held it at 3200 K for 4.5 ps, cooled it to 1400 K in 9 ps and then to 100 K, and relaxed it. r²SCAN at 500 eV (PAW, Γ point, dipole correction) then relaxed it for up to 12 steps, towards 0.12 eV/Å. Atoms tagged 0 stayed where the potentials put them, and those tagged 2 moved as one body. The undoped stacks' and crystalline oxides' values were calculated beforehand in the DFT code, with the same PAW files. A threshold shift is the vacuum step of a blank, which is the same stack with a layer of HfO₂, less this stack's.", "check_against_measurements": "This method missed its check: for six elements, differences between mean shifts were 0.32 V off, where 0.25 was allowed and predicting no change gives 0.44. That supports a large change's direction, and not its size. The other quantities are unchecked. No measured shift was compared for Ge.", "limits": "There is no silicon channel, gate metal or fixed charge, and the layer was put at the interface by hand. The potentials have no explicit long-range electrostatics. PET-MAD's energies favour large dipoles more than r²SCAN's do, so it probably exaggerates differences between layers. The slab's free faces can set its gap. The melt's height is fixed by an assumed volume for each oxide, which the added thickness mostly repeats.", "note": "This is one small glass. Its step scatters from glass to glass by 0.6 to 1.2 V, depending on the layer, so only the mean of many is a prediction. A state's shares are as the DFT code divides it among the atoms, and another division would give other shares.", "zero_of_the_shifts": "The blank only adds HfO₂ to HfO₂, which should shift nothing, yet its vacuum step lies 0.26 ± 0.05 V from that of the stack with no layer, for an unknown cause. So the zero of these shifts is unsure by about that much, and those from the blank were mostly more negative than the measured ones. This layer's mean shift is negative from the blank and positive from the stack with no layer, so the calculation doesn't show which way it moves a threshold.", "threshold_shift_of_all_cells_V": {"mean": -0.193, "standard_error": 0.07, "cells": 127, "mean_from_the_stack_with_no_layer": 0.063}, "r2SCAN": {"vacuum_step_hafnia_less_silica_eV": -0.907, "slab_gap_eV": 3.703, "highest_filled_state_shares": {"O": 0.94, "Si": 0.02, "Hf": 0.03, "Ge": 0.0, "Mg": 0.02}, "lowest_empty_state_shares": {"O": 0.61, "Si": 0.04, "Hf": 0.05, "Ge": 0.28, "Mg": 0.02}, "threshold_shift_V": -1.092, "largest_force_left_eV_per_angstrom": 0.453, "dopants": {"Ge": {"effective_coordination_number": 4.08, "oxygen_bond_angstrom": 1.762, "share_of_its_oxygens_on_Si": 0.45, "share_of_its_oxygens_on_Hf": 0.35}, "Mg": {"effective_coordination_number": 4.4, "oxygen_bond_angstrom": 2.014, "share_of_its_oxygens_on_Si": 0.22, "share_of_its_oxygens_on_Hf": 0.67}}, "Si_O_Si_bridges": 43, "oxygens_on_one_Si": 10, "O_O_bonds": 0}, "HSE06_on_that_structure": {"vacuum_step_hafnia_less_silica_eV": -0.977, "slab_gap_eV": 4.851}, "structure_from_the_learned_potentials": {"cell_angstrom": [10.5, 10.5, 29.0], "elements": "O O O O Si O O Si O O O Si O O Si O O Si O O O O O O O O O O Si O Si O Si O O Si O Si O O O O Si O Si O O Si O O Si Si Si O O Si O O O O O Si Si O Si Si O Si Si Si O O O O O O O O O O O Hf Hf O Hf Hf O O O O O O O O O O O O O Hf O Hf O Hf O O O Hf O O O O Hf O O O O O Hf O Hf O Hf Hf Hf Hf Hf Hf Hf Hf O O O Hf Hf O O Hf O O O Hf O Hf Ge O O O O O O Ge O O Ge O Ge O Ge O Ge Mg Mg O O O", "tags": "1011110101001111001100110100100110001000100101010101011100000001010010011121111122212121112221212222221212111222111122121121111121221222222211121111111111111111111111", "positions_angstrom": [[0.99, 1.816, 10.109], [8.316, 8.392, 5.588], [4.416, 3.52, 11.959], [4.686, 6.122, 17.735], [1.041, 2.302, 13.514], [6.53, 4.482, 10.803], [6.318, 6.711, 5.409], [4.012, 3.526, 13.534], [1.421, 1.264, 5.663], [6.614, 0.667, 10.308], [6.534, 1.057, 6.088], [5.37, 5.598, 6.101], [4.118, 10.238, 10.304], [4.233, 5.011, 9.696], [8.095, 8.299, 11.571], [0.187, 2.916, 12.279], [9.181, 1.003, 5.729], [1.27, 0.757, 8.96], [7.607, 9.702, 12.205], [9.069, 1.216, 11.051], [0.269, 9.429, 5.864], [5.67, 9.144, 5.896], [9.462, 7.87, 12.36], [3.378, 7.583, 9.278], [2.613, 5.385, 7.704], [7.035, 7.062, 11.735], [7.86, 4.992, 8.265], [8.038, 2.604, 7.446], [5.03, 3.848, 10.515], [3.978, 0.631, 5.864], [2.709, 4.539, 6.32], [8.836, 5.826, 10.467], [3.067, 8.978, 10.201], [3.137, 3.019, 6.617], [5.168, 0.045, 8.161], [8.206, 8.943, 8.488], [1.672, 9.76, 9.708], [0.126, 0.5, 6.247], [1.202, 4.577, 5.728], [2.591, 0.856, 8.033], [2.557, 2.796, 13.542], [9.595, 8.329, 7.91], [6.825, 8.054, 6.171], [4.107, 4.926, 14.221], [2.78, 1.459, 6.532], [4.907, 2.414, 9.674], [8.992, 4.563, 5.926], [7.575, 5.512, 11.508], [10.44, 6.802, 5.935], [7.155, 1.622, 12.807], [10.389, 5.257, 6.408], [1.35, 10.058, 14.617], [3.793, 6.082, 8.545], [1.0, 0.652, 13.452], [9.554, 3.534, 9.873], [7.626, 0.692, 11.553], [3.939, 5.173, 5.432], [8.042, 10.459, 7.923], [7.034, 8.044, 7.8], [0.086, 0.824, 7.859], [4.993, 6.322, 7.502], [9.786, 8.22, 6.294], [7.77, 4.099, 6.916], [8.318, 8.735, 10.047], [9.235, 4.966, 9.135], [5.156, 0.775, 9.615], [6.305, 4.276, 6.257], [5.329, 0.082, 6.538], [10.156, 2.405, 10.836], [7.97, 1.132, 6.811], [10.423, 5.112, 8.043], [3.181, 8.468, 11.813], [4.535, 3.726, 16.788], [9.743, 5.484, 17.969], [5.576, 7.166, 23.536], [9.273, 8.962, 17.891], [9.618, 3.609, 19.846], [4.437, 3.77, 19.794], [4.478, 0.111, 19.989], [1.834, 8.909, 17.938], [8.338, 1.914, 21.774], [1.618, 8.911, 23.163], [4.205, 0.163, 22.063], [6.871, 8.403, 16.928], [9.452, 3.665, 22.063], [5.804, 5.436, 19.328], [5.616, 5.409, 21.58], [8.168, 3.872, 15.824], [9.142, 0.581, 15.854], [6.94, 7.256, 19.578], [8.018, 7.161, 23.589], [2.766, 0.162, 23.587], [3.089, 5.413, 21.775], [2.126, 1.908, 18.004], [0.325, 7.164, 23.535], [2.16, 5.39, 17.969], [5.576, 3.662, 23.538], [0.368, 8.911, 21.578], [2.766, 3.662, 23.591], [1.618, 5.412, 23.163], [8.017, 0.162, 23.587], [6.87, 8.911, 23.164], [1.603, 7.168, 19.762], [1.618, 1.91, 23.163], [9.624, 7.23, 19.9], [0.366, 5.413, 21.576], [9.76, 0.246, 19.918], [0.358, 9.026, 19.421], [4.661, 1.486, 17.956], [3.089, 1.914, 21.774], [8.34, 8.912, 21.774], [8.338, 5.413, 21.773], [8.463, 7.096, 18.248], [7.298, 1.909, 17.628], [1.671, 3.652, 19.785], [9.469, 6.351, 14.9], [8.017, 3.664, 23.59], [5.616, 1.904, 21.581], [3.06, 7.248, 18.38], [0.366, 1.903, 21.579], [3.195, 3.613, 18.213], [6.941, 10.375, 19.031], [6.869, 1.91, 23.165], [5.68, 8.858, 19.49], [3.094, 0.094, 18.35], [0.628, 5.368, 19.465], [0.577, 1.93, 19.501], [8.415, 3.744, 18.023], [4.203, 3.664, 22.067], [6.01, 1.734, 19.39], [2.766, 7.162, 23.588], [5.617, 8.91, 21.58], [1.731, 0.147, 19.788], [9.455, 0.163, 22.062], [6.869, 5.412, 23.165], [3.089, 8.912, 21.773], [0.326, 3.664, 23.533], [4.204, 7.164, 22.064], [5.576, 0.163, 23.536], [0.325, 0.163, 23.535], [1.336, 0.406, 16.024], [7.798, 10.373, 17.066], [10.099, 2.38, 17.662], [9.454, 7.163, 22.061], [0.0, 1.6, 16.15], [7.25, 5.445, 17.868], [2.826, 9.431, 14.492], [7.982, 8.701, 14.598], [0.334, 8.808, 14.649], [6.922, 3.589, 19.473], [4.913, 10.497, 12.909], [6.553, 7.922, 15.241], [8.002, 4.9, 12.965], [0.324, 2.772, 14.905], [8.146, 5.171, 14.708], [5.039, 2.445, 14.364], [4.005, 9.053, 13.269], [4.374, 7.147, 19.978], [5.945, 0.993, 13.897], [6.329, 0.438, 15.523], [9.483, 7.916, 14.107], [5.628, 2.215, 16.368], [4.92, 5.351, 15.89], [4.337, 8.933, 18.012], [5.08, 8.078, 14.312], [6.677, 6.151, 15.191]]}, "structure_after_r2SCAN": {"cell_angstrom": [10.5, 10.5, 29.0], "elements": "O O O O Si O O Si O O O Si O O Si O O Si O O O O O O O O O O Si O Si O Si O O Si O Si O O O O Si O Si O O Si O O Si Si Si O O Si O O O O O Si Si O Si Si O Si Si Si O O O O O O O O O O O Hf Hf O Hf Hf O O O O O O O O O O O O O Hf O Hf O Hf O O O Hf O O O O Hf O O O O O Hf O Hf O Hf Hf Hf Hf Hf Hf Hf Hf O O O Hf Hf O O Hf O O O Hf O Hf Ge O O O O O O Ge O O Ge O Ge O Ge O Ge Mg Mg O O O", "tags": "1011110101001111001100110100100110001000100101010101011100000001010010011121111122212121112221212222221212111222111122121121111121221222222211121111111111111111111111", "positions_angstrom": [[0.934, 1.779, 10.135], [8.316, 8.392, 5.588], [4.176, 3.57, 11.887], [3.503, 6.059, 17.587], [0.778, 2.429, 13.519], [6.438, 4.434, 10.753], [6.318, 6.711, 5.409], [3.744, 3.693, 13.451], [1.421, 1.264, 5.663], [6.54, 0.701, 10.255], [6.534, 1.057, 6.088], [5.37, 5.598, 6.101], [4.033, 10.212, 10.229], [4.185, 5.026, 9.688], [7.928, 8.324, 11.538], [0.01, 3.021, 12.22], [9.181, 1.003, 5.729], [1.27, 0.757, 8.96], [7.388, 9.721, 12.156], [8.981, 1.206, 11.047], [0.269, 9.429, 5.864], [5.67, 9.144, 5.896], [9.229, 7.894, 12.407], [3.343, 7.581, 9.224], [2.613, 5.385, 7.704], [6.874, 7.078, 11.565], [7.86, 4.992, 8.265], [8.038, 2.604, 7.446], [4.927, 3.839, 10.498], [3.978, 0.631, 5.864], [2.709, 4.539, 6.32], [8.783, 5.795, 10.467], [2.97, 8.967, 10.102], [3.137, 3.019, 6.617], [5.168, 0.045, 8.161], [8.206, 8.943, 8.488], [1.589, 9.739, 9.616], [0.126, 0.5, 6.247], [1.202, 4.577, 5.728], [2.591, 0.856, 8.033], [2.294, 2.939, 13.569], [9.595, 8.329, 7.91], [6.825, 8.054, 6.171], [3.892, 5.105, 14.104], [2.78, 1.459, 6.532], [4.792, 2.407, 9.665], [8.992, 4.563, 5.926], [7.445, 5.53, 11.423], [10.44, 6.802, 5.935], [6.99, 1.681, 12.724], [10.389, 5.257, 6.408], [1.057, 10.167, 14.528], [3.793, 6.082, 8.545], [0.704, 0.783, 13.398], [9.509, 3.497, 9.796], [7.518, 0.717, 11.522], [3.939, 5.173, 5.432], [8.042, 10.459, 7.923], [7.034, 8.044, 7.8], [0.086, 0.824, 7.859], [4.993, 6.322, 7.502], [9.786, 8.22, 6.294], [7.77, 4.099, 6.916], [8.294, 8.769, 10.047], [9.235, 4.966, 9.135], [5.075, 0.78, 9.597], [6.305, 4.276, 6.257], [5.329, 0.082, 6.538], [10.071, 2.394, 10.803], [7.97, 1.132, 6.811], [10.423, 5.112, 8.043], [2.932, 8.527, 11.704], [3.674, 3.767, 16.575], [8.625, 5.711, 17.721], [4.466, 7.402, 23.268], [8.38, 9.065, 17.724], [8.564, 3.888, 19.637], [3.324, 3.991, 19.516], [3.436, 0.331, 19.708], [0.79, 9.068, 17.683], [7.229, 2.15, 21.506], [0.509, 9.147, 22.895], [3.095, 0.399, 21.796], [6.098, 8.614, 16.698], [8.342, 3.9, 21.795], [4.749, 5.56, 19.149], [4.507, 5.645, 21.312], [7.454, 4.005, 15.676], [8.841, 0.72, 16.035], [5.84, 7.429, 19.301], [6.908, 7.396, 23.321], [1.656, 0.398, 23.319], [1.98, 5.649, 21.507], [1.103, 2.251, 17.55], [-0.785, 7.4, 23.267], [0.97, 5.695, 17.631], [4.466, 3.898, 23.27], [-0.742, 9.146, 21.31], [1.656, 3.898, 23.323], [0.508, 5.648, 22.895], [6.907, 0.398, 23.319], [5.761, 9.147, 22.896], [0.558, 7.392, 19.54], [0.509, 2.146, 22.895], [8.558, 7.407, 19.668], [-0.743, 5.649, 21.309], [8.723, 0.497, 19.606], [-0.648, 9.253, 19.175], [3.779, 1.425, 17.584], [1.979, 2.149, 21.506], [7.231, 9.147, 21.506], [7.228, 5.649, 21.505], [7.37, 7.282, 18.011], [6.434, 2.065, 17.447], [0.664, 3.94, 19.474], [9.113, 6.427, 14.919], [6.907, 3.9, 23.322], [4.507, 2.14, 21.313], [1.98, 7.443, 18.134], [-0.744, 2.139, 21.311], [2.192, 4.062, 17.848], [5.967, 10.514, 18.817], [5.759, 2.146, 22.897], [4.607, 9.077, 19.231], [2.073, 0.281, 17.88], [-0.472, 5.621, 19.205], [-0.398, 2.216, 19.284], [7.423, 3.917, 17.826], [3.094, 3.899, 21.799], [4.981, 1.837, 19.124], [1.656, 7.398, 23.32], [4.507, 9.146, 21.312], [0.719, 0.451, 19.351], [8.345, 0.399, 21.794], [5.759, 5.648, 22.897], [1.979, 9.148, 21.506], [-0.784, 3.9, 23.265], [3.094, 7.4, 21.796], [4.467, 0.399, 23.268], [-0.785, 0.398, 23.267], [1.048, 0.517, 15.925], [7.188, 10.617, 16.97], [9.218, 2.769, 17.503], [8.345, 7.399, 21.794], [-0.324, 1.846, 16.25], [6.104, 5.575, 17.568], [2.554, 9.597, 14.342], [7.728, 8.854, 14.63], [0.085, 8.889, 14.607], [5.844, 3.744, 19.24], [4.537, 10.778, 12.728], [6.161, 8.141, 14.997], [7.783, 4.977, 12.908], [-0.015, 2.882, 14.873], [7.732, 5.328, 14.631], [4.802, 2.619, 14.228], [3.708, 9.278, 13.079], [3.296, 7.39, 19.714], [5.661, 1.163, 13.72], [5.914, 0.497, 15.315], [9.198, 7.997, 14.153], [4.799, 2.251, 16.171], [4.538, 5.403, 15.907], [3.31, 9.079, 17.7], [4.858, 8.238, 13.873], [6.303, 6.378, 15.024]]}, "run_times": ["melt and quench of 2 cells with the learned potential PET-MAD, 64 runs (166 atoms): 1,960 to 6,501 s each on 4 vCPUs (AMD EPYC, Intel Xeon).", "r²SCAN relaxation, 128 runs (166 atoms): 92 to 930 s each on 16 vCPUs (AMD EPYC, Intel Xeon).", "HSE06 single point, 4 runs (166 atoms): 463 to 975 s each on 16 vCPUs (AMD EPYC, Intel Xeon)."]}